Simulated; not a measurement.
{"formula": "NbCo4Cu", "space_group": "F-43m", "property": "electric field gradients and quadrupole couplings", "method": {"name": "r²SCAN", "program": "dft", "known_error": "In our tests on 74 crystals, none a known magnet or with a U, 83 quadrupole couplings lay typically 10% from the measured ones, but small ones can be far off, and in four salts with nearly degenerate d orbitals Fe's Mössbauer splittings were mostly 1.6 to 3 times too large."}, "notes": ["The gradients are for atoms at rest. Vzz is the tensor's principal value of largest size. A coupling is the size of eQVzz/h, for the isotope's tabulated quadrupole moment Q (Stone, IAEA, INDC(NDS)-0833, 2021).", "The gradients are those of the magnetic state, whose order, uneven filling of the orbitals or slight distortion can give a site a gradient or an asymmetry that the structure's symmetry forbids. Where it makes a site's atoms differ, the largest is given. An NQR line leaves out the hyperfine field of that order, which would split it.", "The remaining notes are on the crystal's structure and ground state.", "r²SCAN puts the magnetic metals Cr, Fe and Co too low in energy beside many of their compounds, so one that has been made can seem unstable, most of all where that element is among its competing phases.", "r²SCAN can give a metal moments that are too large, or that the real one lacks, and can choose the wrong order."], "values": {"sites": {"Nb": {"Vzz_1e21_V_per_m2": 0.0}, "Co": {"Vzz_1e21_V_per_m2": -4.53, "asymmetry": 0.0, "Vzz_axis": "along ⟨111⟩", "isotope": "59Co", "quadrupole_coupling_size_MHz": 46.1, "highest_NQR_line_MHz": 9.87}, "Cu": {"Vzz_1e21_V_per_m2": 0.0}}}, "structure": {"cell": {"a": 6.632}, "sites": [["Nb", "4a", 0, 0, 0], ["Co", "16e", 0.625, 0.625, 0.625], ["Cu", "4c", 0.25, 0.25, 0.25]], "relaxed_in": "r²SCAN", "starting_structure": "a calculated one from the Alexandria database"}, "ground_state": {"method": "r²SCAN", "program": "dft", "energy_above_hull_meV_per_atom": 62, "magnetic_order": "ferrimagnetic"}, "notes_on_the_results": {"notes": ["Among the atoms of Co, Vzz lies along 4 different directions.", "By Löwdin's projections, Co's d orbitals hold 7.78 electrons, and dxy + dx²−y² − (dxz + dyz)/2 − dz² is +0.02, with z along the axis of Vzz. These counts move charge from anions to cations, so they compare only between sites with like neighbours, and to about 0.03 electron. A positive imbalance makes Vzz more positive, but uneven p orbitals, which aren't counted, often outweigh it."]}, "run_times": {"this_property": ["r²SCAN single point with electric field gradients (6 atoms, 5,488 k-points, spin-polarised): 42 s on 16 vCPUs (Intel Xeon).", "r²SCAN single point with electric field gradients (6 atoms, 14×14×14 k-mesh, spin-polarised): 72 s on 4 vCPUs (Intel Xeon).", "r²SCAN single point (6 atoms, 12×12×12 k-mesh, spin-polarised): 62 s on 4 vCPUs (Intel Xeon).", "Together these used 20 vCPU-minutes."]}}